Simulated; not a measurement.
{"formula": "BS", "space_group": "R-3m", "property": "band gap", "method": {"name": "HSE06, without phonons or spin–orbit coupling, but for the values that name the coupling", "program": "dft", "known_error": "In our tests on 150 semiconductors to which it gave 1 to 4 eV, HSE06 missed the measured gap by 0.3 eV on average, and was up to about 1 eV too narrow in ionic ones."}, "notes": ["HSE06's band edges were sought on its k-mesh, at points where the ground state's bands lie at or near their edges, and where its own levels pointed to a narrower gap. So a place that symmetry doesn't fix is usually taken from those bands, and is only rough.", "Coordinates of k are in the reciprocal axes of the conventional cell."], "structure": {"cell": {"a": 3.05, "c": 20.446}, "sites": [["B", "6c", 0, 0, 0.0415], ["S", "6c", 0, 0, 0.251]], "relaxed_in": "r²SCAN+rVV10", "starting_structure": "a calculated one from the Open Quantum Materials Database"}, "values": {"band_gap_eV": 2.95, "gap_type": "indirect", "valence_top_at": "zone-boundary point k = (0, 0, 1.5)", "conduction_bottom_at": "near k = (0, 0.33, 0.47)", "least_direct_gap_eV": 4.27, "least_direct_gap_at": "near k = (0, 0.2, 1)", "band_gap_with_spin_orbit_eV": 2.95}, "measured": ["Measured: band gap 3.1 eV (rhombohedral layered r-BS, powder, 300 K, UV-visible absorption spectroscopy).", "Measured: optical gap 3.1 eV (rhombohedral (r-BS), powder, absorption onset at 400 nm, p-type, UV-vis absorption)."], "ground_state": {"method": "r²SCAN+rVV10", "program": "dft", "energy_above_hull_meV_per_atom": 0, "band_gap_eV": 2.22, "magnetic_order": "none"}, "notes_on_the_results": {"notes": ["Spin–orbit coupling doesn't change the gap in r²SCAN on this structure, and so is taken not to change HSE06's.", "The remaining notes are on the crystal's structure and ground state.", "The crystal's relaxation began in space group C2/m with 4 atoms in the primitive cell, and ended within 0.03 Å of the higher symmetry of space group R-3m."]}, "run_times": {"this_property": ["HSE06 single point with band energies (4 atoms, 200 k-points, bands at 3 k-points): 7 s on 16 vCPUs (AMD EPYC).", "r²SCAN single point, 2 runs (4 atoms): 4 s (200 k-points) and 5 s (722 k-points) on 4 vCPUs (AMD EPYC).", "r²SCAN single point with band energies, 2 runs (4 atoms, 200 k-points): 4 s (bands at 105 k-points) and 5 s (bands at 34 k-points) on 4 vCPUs (AMD EPYC).", "r²SCAN+SOC single point with band energies (4 atoms, 200 k-points, with a search for the band edges over many further k-points): 8 s on 4 vCPUs (AMD EPYC).", "Together these used 3.6 vCPU-minutes.", "Of these, the runs added for a study of the band edges with spin–orbit coupling (methods run: r²SCAN, r²SCAN+SOC) used 1.7 vCPU-minutes.", "A calculation may also rest on runs that weren't added for it."]}}